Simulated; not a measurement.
{"formula": "Sr3Mn2GaO9", "space_group": "P-3m1", "property": "plasma frequency and Fermi velocity", "method": {"name": "r²SCAN+U (U = 1.7 eV on Mn)", "program": "The DFT code and BoltzTraP2 26.3.1", "known_error": "In our tests on 28 metals, its plasma frequencies missed the measured ones by 13% in the median and were mostly too high, most of all in the magnets Fe and FeSn, at 1.7 and 2.6 times the measured."}, "notes": ["BoltzTraP2 interpolated the bands from 394 irreducible k-points. The sums over the Fermi surface are at 300 K, without spin–orbit coupling. The plasma frequency is Drude's, unscreened. All electrons are taken to have one mean free path λ, which isn't calculated. Correlations that make electrons heavier are left out.", "These figures depend on the U, and this method can leave a real Mott insulator metallic.", "These are the figures of the magnetic order that is given, and can change much with that order.", "The remaining notes are on the crystal's structure and ground state.", "r²SCAN+U can choose the wrong magnetic order, or give one to a crystal that really has none."], "caution": "The crystal's structure or ground state is in some doubt; see the notes after the results.", "values": {"plasma_frequency_eV": 1.78, "rms_fermi_velocity_1e5_m_per_s": 2.53, "resistivity_times_mean_free_path_1e-16_ohm_m2": 41.7, "lowest_plasma_frequency_eV": 1.72, "highest_plasma_frequency_eV": 1.81, "resistivity_times_mean_free_path_along_best_axis_1e-16_ohm_m2": 40.6, "resistivity_times_mean_free_path_along_worst_axis_1e-16_ohm_m2": 43.9, "spin_polarisation_of_current_percent": -100}, "structure": {"cell": {"a": 5.424, "c": 6.65}, "sites": [["Sr", "1a", 0, 0, 0], ["Sr", "2d", "1/3", "2/3", 0.3326], ["Mn", "2d", "1/3", "2/3", 0.8304], ["Ga", "1b", 0, 0, 0.5], ["O", "3e", 0.5, 0, 0], ["O", "6i", 0.1698, 0.8302, 0.6715]], "relaxed_in": "r²SCAN+U (U = 1.7 eV on Mn)", "starting_structure": "a calculated one from the Alexandria database"}, "ground_state": {"method": "r²SCAN+U", "program": "dft", "energy_above_hull_meV_per_atom": 51, "magnetic_order": "ferromagnetic", "kind_of_order_is_decided_in_this_method": false}, "notes_on_the_results": {"notes": ["The plasma frequency is 1.81 eV in the ab plane and 1.72 along c, with a root mean square of 1.78.", "The resistivity times λ is 40.6 × 10⁻¹⁶ Ω m² in the ab plane and 43.9 along c, with a harmonic mean of 41.7.", "The mean plasma frequency is 0.02 eV for the majority spin and 1.78 eV for the minority spin, which add in squares. In these sums the two spins have 0.00 and 0.21 states per eV and atom. With one relaxation time, the current's spin polarisation is 100%, in favour of the minority spin.", "The remaining notes are on the crystal's structure and ground state.", "The magnetic order is undecided, since the lowest states are too close to rank with confidence.", "The ground state's Fermi level lies about 0.4 eV below a gap of about 0.4 eV, with 1 hole between them for every 15 atoms.", "The crystal comes out as a metal with its U, which suits insulators: a U favours moments, and an order of charges or orbitals that would open a gap can be missed."]}, "run_times": {"this_property": ["r²SCAN+U single point with band energies, 5 runs (15 atoms, 486 k-points, spin-polarised): from 22 s (bands at 60 k-points) to 42 s (bands at 320 k-points) on 16 vCPUs (Intel Xeon), summing to 2.6 min.", "BoltzTraP2, band interpolation and Boltzmann transport, 3 runs (15 atoms, 13 bands): from 3 s (60 irreducible k-points) to 5 s (394 irreducible k-points) on 4 vCPUs (AMD EPYC), summing to 11 s.", "Together these used 43 vCPU-minutes."]}}